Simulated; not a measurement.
{"formula": "GeO2", "space_group": "P4_12_12", "property": "band gap", "method": {"name": "HSE06, without phonons or spin–orbit coupling, but for the values that name the coupling", "program": "dft"}, "structure": {"cell": {"a": 4.98, "c": 7.11}, "sites": [["Ge", "4a", 0.1742, 0.1742, 0], ["O", "8b", 0.1671, 0.7742, 0.4573]], "relaxed_in": "r²SCAN", "starting_structure": "a calculated one from the Materials Project"}, "values": {"band_gap_eV": 5.45, "gap_type": "direct", "valence_top_at": "Γ", "conduction_bottom_at": "Γ", "least_direct_gap_eV": 5.45, "band_gap_with_spin_orbit_eV": 5.45}, "measured": ["Measured on GeO2 (rutile, P42/mnm): band gap 4.68 eV (10 K, optical absorption).", "Measured on GeO2 (rutile, P42/mnm): band gap 4.6 eV (single crystal, spectroscopic ellipsometry).", "Measured on GeO2 (rutile, P42/mnm): band gap 4.68 eV.", "Measured on GeO2 (rutile, P42/mnm): band gap 4.6 eV."], "ground_state": {"method": "r²SCAN", "program": "dft", "energy_above_hull_meV_per_atom": 72, "band_gap_eV": 4.2, "magnetic_order": "none"}, "notes_on_the_results": {"notes": ["Spin–orbit coupling doesn't change the gap in r²SCAN on this structure, and so is taken not to change HSE06's.", "The remaining notes are on the crystal's structure and ground state.", "The crystal lies 72 meV per atom above another structure of this formula, one from the Materials Project in space group P4_2/mnm."], "on_the_method": {"known_error": "In our tests on crystals other than halides to which it gave 4 to 6 eV, HSE06 missed 14 measured band gaps by 0.4 eV on average, nearly always too narrow, and 28 edges of absorption by as much, either way."}}, "run_times": {"this_property": ["HSE06 single point (12 atoms, 32 k-points): 9 s on 16 vCPUs (AMD EPYC).", "r²SCAN+SOC single point with band energies (12 atoms, 64 k-points, with a search for the band edges over many further k-points): 27 s on 16 vCPUs (AMD EPYC).", "Together these used 9.6 vCPU-minutes.", "Of these, the runs added for a study of the band edges with spin–orbit coupling (methods run: r²SCAN+SOC) used 7.2 vCPU-minutes.", "A calculation may also rest on runs that weren't added for it."]}}